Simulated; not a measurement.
{"formula": "AgAuAl2O4", "space_group": "P-6m2", "property": "band gap under pressure", "method": {"name": "r²SCAN, from cells of slightly less and more volume with the shape and atoms relaxed, at 0 K", "program": "dft", "known_error": "In our tests of r²SCAN on nine mostly stiff crystals without moments, the gap's dE/d ln V was on average 1.0 eV from the measured one and its dE/dP 7 meV per GPa, though a soft crystal's error per GPa can be many times that."}, "notes": ["The slopes leave out spin–orbit coupling, which can change them.", "The remaining notes are on the crystal's structure and ground state.", "r²SCAN puts Cu's and Ag's filled d levels too high, so such a compound's gap is typically 0.8 to 1.5 eV too narrow, and can close."], "structure": {"cell": {"a": 2.89, "c": 12.245}, "sites": [["Ag", "1a", 0, 0, 0], ["Au", "1d", "1/3", "2/3", 0.5], ["Al", "2i", "2/3", "1/3", 0.2501], ["O", "2g", 0, 0, 0.1723], ["O", "2h", "1/3", "2/3", 0.3273]], "relaxed_in": "r²SCAN", "starting_structure": "a calculated one from the Open Quantum Materials Database"}, "values": {"gap_slope_with_pressure_meV_per_GPa": 10.2, "gap_slope_with_log_volume_eV": -1.86, "least_direct_gap_slope_with_log_volume_eV": 2.32, "hydrostatic_bulk_modulus_GPa": 181}, "ground_state": {"method": "r²SCAN", "program": "dft", "energy_above_hull_meV_per_atom": 11, "band_gap_eV": 0.74, "band_gap_with_spin_orbit_eV": 0.64, "magnetic_order": "none"}, "notes_on_the_results": {"notes": ["With 2% less and more volume (steps of 0.02 in ln V), and the shape and atoms relaxed, the pressure changes by +3.79 and −3.46 GPa, which is a bulk modulus of 181 GPa. Each 1% of volume changes a by 0.39% and c by 0.23%.", "The r²SCAN gap changes by +37 meV when squeezed and by −38 meV when stretched, so dE/d ln V is −1.86 eV and dE/dP is 10.2 meV per GPa.", "The least direct gap changes by −48 meV when squeezed and by +45 meV when stretched, so its dE/d ln V is 2.32 eV and its dE/dP is −12.8 meV per GPa."]}, "run_times": {"this_property": ["r²SCAN relaxation in a fixed cell, 5 runs (8 atoms, 507 k-points): from 12 s (2 steps) to 25 s (4 steps) on 4 vCPUs (AMD EPYC), summing to 83 s.", "r²SCAN single point with band energies, 3 runs (8 atoms, 363 k-points, bands at 48 k-points): 9 to 12 s each on 4 vCPUs (AMD EPYC), summing to 31 s.", "Together these used 7.6 vCPU-minutes."]}}